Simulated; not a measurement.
{"formula": "GeSb2Te4", "space_group": "R3m", "property": "electric field gradients and quadrupole couplings", "method": {"name": "r²SCAN+rVV10", "program": "dft", "known_error": "These runs use's own PAW data, which differ from the ground state's."}, "notes": ["The gradients are for atoms at rest. Vzz is the tensor's principal value of largest size. A coupling is the size of eQVzz/h, for the isotope's tabulated quadrupole moment Q (Stone, IAEA, INDC(NDS)-0833, 2021). A site's number counts its element's sites in the structure's order.", "Spin–orbit coupling is left out, which can move the gradients at and beside Sb and Te. In our tests it moved some heavy elements' by next to nothing, and Bi's in Bi₂Se₃ by over half.", "The remaining notes are on the crystal's structure and ground state.", "Without spin–orbit coupling, a narrow gap in r²SCAN+rVV10 of a compound of Sb, Te, Hg or Tl can be too wide as well as too narrow.", "With spin–orbit coupling a gap in r²SCAN+rVV10 is usually too narrow, so it needn't be nearer the real one than the gap without."], "caution": "The crystal's structure or ground state is in some doubt; see the notes after the results.", "values": {"sites": {"Ge": {"Vzz_1e21_V_per_m2": -1.6, "asymmetry": 0.0, "isotope": "73Ge", "quadrupole_coupling_size_MHz": 7.57, "highest_NQR_line_MHz": 1.26}, "Sb1": {"Vzz_1e21_V_per_m2": 0.98, "asymmetry": 0.0, "Vzz_axis": "along c", "isotope": "121Sb", "quadrupole_coupling_size_MHz": 12.8, "highest_NQR_line_MHz": 3.85}, "Sb2": {"Vzz_1e21_V_per_m2": 2.42, "asymmetry": 0.0, "Vzz_axis": "along c", "isotope": "121Sb", "quadrupole_coupling_size_MHz": 31.7, "highest_NQR_line_MHz": 9.52}, "Te1": {"Vzz_1e21_V_per_m2": 0.46, "asymmetry": 0.0}, "Te2": {"Vzz_1e21_V_per_m2": -2.3, "asymmetry": 0.0}, "Te3": {"Vzz_1e21_V_per_m2": -13.6, "asymmetry": 0.0}, "Te4": {"Vzz_1e21_V_per_m2": 13.6, "asymmetry": 0.0}}}, "structure": {"cell": {"a": 4.243, "c": 41.948}, "sites": [["Ge", "3a", 0, 0, 0], ["Sb", "3a", 0, 0, 0.1452], ["Sb", "3a", 0, 0, 0.5739], ["Te", "3a", 0, 0, 0.2821], ["Te", "3a", 0, 0, 0.4379], ["Te", "3a", 0, 0, 0.7], ["Te", "3a", 0, 0, 0.8603]], "relaxed_in": "r²SCAN+rVV10", "starting_structure": "a calculated one from the Materials Project"}, "ground_state": {"method": "r²SCAN+rVV10", "program": "dft", "energy_above_hull_meV_per_atom": 15, "magnetic_order": "none"}, "notes_on_the_results": {"notes": ["By Löwdin's projections in the DFT code, Sb1's p orbital along the axis of Vzz holds 0.92 electrons, and the two across it 0.93 each on average; Sb2's p orbital along the axis of Vzz holds 0.92 electrons, and the two across it 0.94 each on average. These counts move charge from anions to cations, so they compare only between sites with like neighbours, and to about 0.03 electron. In our tests an imbalance of under 0.2 electron followed the gradient poorly.", "The remaining notes are on the crystal's structure and ground state.", "Another structure of this formula, one from Alexandria in space group R-3m, lies 7 meV per atom below the crystal."]}, "run_times": {"this_property": ["r²SCAN+rVV10 single point with electric field gradients (7 atoms, 2,000 k-points): 86 s on 4 vCPUs (Intel Xeon).", "r²SCAN+rVV10 single point with electric field gradients on a coarser k-mesh as a check (7 atoms, 1,024 k-points): 57 s on 4 vCPUs (Intel Xeon).", "r²SCAN+rVV10 single point (7 atoms, 196 k-points): 21 s on 4 vCPUs (AMD EPYC).", "Together these used 11 vCPU-minutes."]}}